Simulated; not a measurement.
{"conductor": "Ru (hcp)", "grain_boundary": "asymmetric 86° boundary (8 -9 1 5)/(4 -3 -1 -15)", "guest": "O", "series": ["One O atom in each repeat of the asymmetric 86° boundary (8 -9 1 5)/(4 -3 -1 -15) of Ru (hcp)"], "method_of_the_energies": "Plane-wave PAW DFT in our DFT code, at 0 K, without vibrations or spin–orbit coupling. The periodic cell has 234 atoms, and two boundaries about 16 Å apart, which an inversion makes alike. r²SCAN relaxed its atoms (to 0.015 eV/Å, on a coarser mesh, and without the program's test for saddles) and its third vector. The energies are single points on a mesh of 20 k-points in the whole zone, in a single layer along the normal, with a Gaussian smearing of 0.15 eV extrapolated to none, and with the search for lower electronic states on. Those in PBEsol and RPBE are on r²SCAN's structures, scaled evenly to each method's own bulk volume. The plane waves fade out smoothly around 540 eV in r²SCAN, 510 eV in PBEsol and 510 eV in RPBE. The segregation energy is the cost of moving the guest to the boundary from the perfect crystal, so a negative one favours the boundary. In the perfect crystal the guest has the lowest of 3 forms that r²SCAN relaxed, in holes that a learned potential proposed or in an atom's place. That cell is fixed, and has 144 sites and 66 k-points. Any of the host's atoms that are gained or lost count at the bulk's energy. The clean boundary has the same cutoffs and k-points.", "method_of_the_resistance": "Landauer transmission at zero bias between two semi-infinite perfect crystals, from plane-wave PAW DFT in our DFT code, in r²SCAN, PBEsol and LAK (the meta-GGA of Lebeda, Aschebrock and Kümmel), all on one structure. The junction's potential comes from a slab of 350 atoms, with about 15 Å or more of each crystal, k-points that span 38 Å or more, a Gaussian smearing of 0.1 eV and no search for lower electronic states. Each crystal's potential comes from a bulk run of its own. The plane waves fade out smoothly around 540 eV in r²SCAN, 510 eV in PBEsol and 570 eV in LAK. The conductance per area, G, is averaged over the electrons' energies at 300 K, with the atoms at rest, and is summed over 52 inequivalent k-points in r²SCAN, on a fixed mesh of 10×10. With G₁ and G₂ the perfect crystals' ballistic conductances, the specific resistance is 1/G − (1/G₁ + 1/G₂)/2, a formula that takes the arriving electrons' directions to be randomised. 1 fΩ m² is 10⁻¹⁵ Ω m². The junction is one boundary of the periodic cell, cut midway to the next on each side, and not relaxed again. The program's second, refined self-consistent run was left out.", "structure_found_by": "The clean boundary is the lowest that r²SCAN relaxed after a search on learned potentials. The learned potential PET-MAD relaxed one O atom in each of 161 of the boundary's holes, which gave 143 unlike sites that lie within 4 Å of its plane and beside a disturbed atom. This series takes that potential's three lowest, and others spread evenly over its ranks. This one was number 1 from the lowest, and r²SCAN relaxed it, with no annealing. The guests repeat with the cell.", "tests": "For three lone O and C atoms at such boundaries in Ru and Cu, finer meshes at the boundary changed the segregation energy by at most 0.025 eV (2.5%). A finer sum over k-points, with 15 Å of each crystal in place of 11, changed the added resistance by at most 3% of itself. Thicker grains weren't tested with a guest. Without one, grains about 1.7 times as thick changed the resistance by 7% in MoSi2, by 4% in Cu and by under 2% in seven other conductors. On 15 ordered grain boundaries in 11 conductors, 25 Å of each crystal in the slab changed the resistance by at most 0.5%. As a second code, SIESTA with TBtrans repeated 21 of our smaller general boundaries and faults in PBEsol, on the same structures and by the same formula. Of those, 9 had guests, and all were drawn at random. Our DFT code's whole resistance differed from SIESTA's by a median 0.9%, and by at most 19%.", "lab_check": "We found no usable measurement of what a known amount of an impurity adds to a boundary's resistance. On elemental metals' clean boundaries this method missed its lab check, as in earlier studies, since real polycrystals resisted up to several times as much. These energies haven't been compared with measurements.", "geometry": {"chosen": "At random, from the boundaries with unlike planes on the two sides that fit a small periodic cell, are turned by over 15° and lie over 10° from a symmetric one. It stands for a general boundary, but isn't a draw from a real film's.", "lower grain": {"plane": "(8 -9 1 5)", "along_x": "[0 -1 1 -2]"}, "upper grain": {"plane": "(4 -3 -1 -15)", "along_x": "[-2 -5 7 0]"}, "disorientation_deg": 86, "that_smallest_equivalent_rotation's_axis_from_the_boundary's_normal_deg": 52, "largest_strain_of_either_grain_in_the_plane_percent": 0.14, "r²SCAN_lattice_constants_A": [2.704, 2.704, 4.262]}, "guests_per_nm2": 0.97, "segregation_energy_eV": {"r²SCAN": -2.1, "PBEsol": -2.1, "RPBE": -1.96}, "resistance": {"r²SCAN": {"specific_resistance_fOhm_m2": 0.851, "conductance_per_fOhm_m2": 0.6844, "perfect_crystal's_ballistic_conductance_per_fOhm_m2": {"lower grain": 1.53, "upper grain": 1.76}, "percent_of_channels_reflected": {"lower grain": 55.4, "upper grain": 61.1}, "percent_that_must_reflect_for_want_of_a_channel_at_the_same_wavevector_of_this_cell": {"lower grain": 0.0, "upper grain": 13.0}, "change_in_the_resistance_on_every_other_k_point_percent": 0.7}, "PBEsol": {"specific_resistance_fOhm_m2": 0.852, "conductance_per_fOhm_m2": 0.6829, "perfect_crystal's_ballistic_conductance_per_fOhm_m2": {"lower grain": 1.53, "upper grain": 1.75}, "percent_of_channels_reflected": {"lower grain": 55.3, "upper grain": 61.0}, "percent_that_must_reflect_for_want_of_a_channel_at_the_same_wavevector_of_this_cell": {"lower grain": 0.0, "upper grain": 13.0}, "change_in_the_resistance_on_every_other_k_point_percent": 0.6}, "LAK": {"specific_resistance_fOhm_m2": 0.862, "conductance_per_fOhm_m2": 0.6803, "perfect_crystal's_ballistic_conductance_per_fOhm_m2": {"lower grain": 1.54, "upper grain": 1.77}, "percent_of_channels_reflected": {"lower grain": 55.7, "upper grain": 61.5}, "percent_that_must_reflect_for_want_of_a_channel_at_the_same_wavevector_of_this_cell": {"lower grain": 0.0, "upper grain": 13.0}, "change_in_the_resistance_on_every_other_k_point_percent": 0.7}}, "its_range_across_methods_as_percent_of_their_mean": 1.2, "resistivity_that_one_such_boundary_across_a_line_every_10_nm_would_add_uOhm_cm": {"r²SCAN": 8.51, "PBEsol": 8.52, "LAK": 8.62}, "the_clean_boundary": {"r²SCAN_energy_J_m2": 2.27, "specific_resistance_fOhm_m2": {"r²SCAN": 0.814, "PBEsol": 0.816, "LAK": 0.822}}, "added_resistance": {"fOhm_m2": {"r²SCAN": 0.037, "PBEsol": 0.036, "LAK": 0.04}, "as_percent_of_the_clean": {"r²SCAN": 4.6, "PBEsol": 4.4, "LAK": 4.8}, "agreement": "Every method has the resistance rise.", "fOhm_m2_on_every_other_k_point": {"r²SCAN": 0.037, "PBEsol": 0.036, "LAK": 0.039}}, "the_boundary": {"about": "In r²SCAN, against the perfect crystal with as many atoms. An atom is disturbed if its dozen or so nearest neighbours lie, as a root mean square, over 0.26 Å from their places on either side. Those counts, the distances and the holes are of the host's atoms alone. A guest's neighbours reach to 1.25 times its shortest bond to another element, allowing for the atoms' sizes.", "guests": [{"height_over_the_boundary's_plane_A": 0.5, "neighbours_A": [["Ru", 1.97], ["Ru", 1.98], ["Ru", 2.0], ["Ru", 2.01]], "Voronoi_volume_A3": 11.6, "Bader_charge_e": -1.0}], "the_guest_in_the_bulk": {"sort": "an added atom", "neighbours_A": [["Ru", 1.88], ["Ru", 1.91], ["Ru", 1.91], ["Ru", 1.91]], "Voronoi_volume_A3": 9.9, "Bader_charge_e": -0.98}, "farthest_that_a_host_atom_moved_A": 0.43, "with_the_guests": {"repeat's_area_A2": 103.6, "excess_volume_A3_per_A2": 0.41, "disturbed_atoms_per_nm2": 40.6, "thickness_of_their_layer_A": 6.8, "change_in_pairs_within_3.24_A_per_nm2": {"Ru–Ru": -21.2}, "shortest_distances_A": {"Ru–Ru": {"here": 2.41, "in_the_bulk": 2.64}}, "roomiest_hole's_distance_to_its_atoms_A": {"here": 2.24, "in_the_bulk": 1.89}}, "clean": {"repeat's_area_A2": 103.6, "excess_volume_A3_per_A2": 0.33, "disturbed_atoms_per_nm2": 38.6, "thickness_of_their_layer_A": 6.7, "change_in_pairs_within_3.24_A_per_nm2": {"Ru–Ru": -19.3}, "shortest_distances_A": {"Ru–Ru": {"here": 2.38, "in_the_bulk": 2.64}}, "roomiest_hole's_distance_to_its_atoms_A": {"here": 2.19, "in_the_bulk": 1.89}}}, "structure": {"repeat_in_the_plane_A": [[9.7382, 0.0, 0.0], [0.3638, 10.6345, 0.0]], "lower_crystal": {"fills_the_heights_below_A": -0.13, "vectors_A": [[9.7382, 0.0, 0.0], [0.3638, 10.6345, 0.0], [1.1266, -2.4437, 0.2608]], "atoms_A": [["Ru", 5.617, 1.09, -0.022], ["Ru", 4.123, 0.629, 2.108]]}, "atoms_between_A": [["Ru", 5.618, 1.088, -0.022], ["Ru", 4.484, 9.546, 0.022], ["Ru", 7.108, 9.276, 0.238], ["Ru", 5.612, 7.1, 0.286], ["Ru", 8.233, 6.834, 0.506], ["Ru", 6.734, 4.657, 0.548], ["Ru", 9.357, 4.392, 0.763], ["Ru", 7.859, 2.218, 0.805], ["Ru", 0.745, 1.953, 1.021], ["Ru", 9.35, 10.403, 1.064], ["Ru", 2.236, 10.138, 1.285], ["Ru", 0.747, 7.959, 1.319], ["Ru", 3.368, 7.698, 1.541], ["Ru", 1.871, 5.522, 1.587], ["Ru", 4.498, 5.254, 1.811], ["Ru", 2.994, 3.081, 1.846], ["Ru", 5.614, 2.812, 2.058], ["Ru", 4.122, 0.632, 2.106], ["Ru", 6.74, 0.364, 2.31], ["Ru", 5.621, 8.819, 2.374], ["Ru", 8.238, 8.546, 2.587], ["Ru", 6.75, 6.368, 2.641], ["Ru", 9.364, 6.107, 2.833], ["Ru", 7.882, 3.922, 2.909], ["Ru", 0.76, 3.679, 3.111], ["Ru", 8.998, 1.488, 3.147], ["Ru", 1.875, 1.229, 3.326], ["Ru", 0.762, 9.686, 3.433], ["Ru", 3.375, 9.414, 3.612], ["Ru", 1.861, 7.246, 3.682], ["Ru", 4.502, 6.972, 3.876], ["Ru", 2.99, 4.808, 3.954], ["Ru", 5.613, 4.505, 4.147], ["Ru", 4.094, 2.337, 4.196], ["Ru", 6.717, 2.067, 4.409], ["Ru", 5.577, 10.53, 4.464], ["Ru", 8.2, 10.279, 4.655], ["Ru", 6.75, 8.09, 4.743], ["Ru", 9.376, 7.822, 4.931], ["Ru", 7.882, 5.636, 4.986], ["Ru", 0.771, 5.417, 5.24], ["Ru", 9.011, 3.245, 5.249], ["Ru", 0.382, 0.778, 5.413], ["Ru", 1.865, 2.964, 5.505], ["Ru", 2.984, 0.521, 5.752], ["Ru", 1.9, 8.987, 5.766], ["Ru", 3.047, 6.54, 5.983], ["Ru", 4.518, 8.713, 6.002], ["Ru", 5.623, 6.255, 6.21], ["Ru", 4.131, 4.014, 6.29], ["Ru", 6.787, 3.743, 6.486], ["Ru", 5.204, 1.592, 6.604], ["Ru", 7.86, 1.357, 6.627], ["Ru", 6.695, 9.838, 6.849], ["Ru", 9.299, 9.516, 6.864], ["Ru", 7.927, 7.3, 7.096], ["Ru", 0.898, 7.188, 7.319], ["Ru", 9.03, 4.936, 7.384], ["Ru", 1.884, 4.678, 7.488], ["Ru", 2.891, 2.176, 7.788], ["Ru", 0.334, 1.346, 7.907], ["Ru", 4.104, 10.456, 8.039], ["Ru", 4.071, 5.662, 8.215], ["Ru", 5.74, 7.818, 8.333], ["Ru", 6.654, 5.397, 8.44], ["Ru", 1.356, 9.651, 8.559], ["Ru", 5.27, 3.332, 8.614], ["Ru", 6.657, 0.948, 8.799], ["Ru", 8.057, 3.054, 8.924], ["Ru", 8.095, 9.102, 9.028], ["Ru", 2.945, 7.733, 9.157], ["Ru", 0.865, 3.328, 9.217], ["O", 4.45, 9.001, 9.329], ["Ru", 0.381, 7.449, 9.745], ["Ru", 4.515, 1.516, 10.016], ["Ru", 2.016, 0.977, 10.037], ["Ru", 7.609, 6.878, 10.107], ["Ru", 9.034, 0.42, 10.295], ["Ru", 5.016, 6.21, 10.402], ["Ru", 2.306, 5.546, 10.421], ["Ru", 9.394, 5.065, 10.639], ["Ru", 6.803, 10.395, 10.88], ["Ru", 6.784, 4.31, 10.9], ["Ru", 1.582, 9.257, 11.12], ["Ru", 4.211, 9.846, 11.127], ["Ru", 4.194, 3.836, 11.218], ["Ru", 8.725, 8.722, 11.528], ["Ru", 1.633, 3.229, 11.534], ["Ru", 8.658, 2.659, 11.666], ["Ru", 6.08, 8.1, 11.796], ["Ru", 3.409, 7.464, 11.971], ["Ru", 6.08, 2.057, 12.053], ["Ru", 0.829, 6.844, 12.216], ["Ru", 3.414, 1.445, 12.301], ["Ru", 0.799, 0.854, 12.495], ["Ru", 7.929, 6.235, 12.542], ["Ru", 7.955, 0.282, 12.819], ["Ru", 5.318, 5.63, 12.83], ["Ru", 2.698, 5.06, 12.974], ["Ru", 5.663, 10.282, 13.162], ["Ru", 9.804, 4.459, 13.217], ["Ru", 3.03, 9.696, 13.354], ["Ru", 7.199, 3.873, 13.514], ["Ru", 0.455, 9.11, 13.618], ["Ru", 4.567, 3.283, 13.791], ["Ru", 7.561, 8.491, 13.87], ["Ru", 1.935, 2.671, 14.083], ["Ru", 4.93, 7.89, 14.132], ["Ru", 9.068, 2.111, 14.336], ["Ru", 2.312, 7.294, 14.348], ["Ru", 9.443, 6.701, 14.59], ["Ru", 6.449, 1.5, 14.593], ["Ru", 3.809, 0.912, 14.892], ["Ru", 6.811, 6.116, 14.904], ["Ru", 1.185, 0.317, 15.098], ["Ru", 4.183, 5.518, 15.162], ["Ru", 1.563, 4.936, 15.385], ["Ru", 8.681, 10.346, 15.388]], "upper_crystal": {"fills_the_heights_above_A": 15.529, "vectors_A": [[-9.7382, 0.0, 0.0], [-0.3638, -10.6345, 0.0], [-2.6212, -0.5951, 0.2604]], "atoms_A": [["Ru", -1.055, 4.336, 15.681], ["Ru", -0.678, 2.094, 14.335]]}}, "run_times": ["relaxations of the guest in the boundary's holes, on the learned potential PET-MAD (234 atoms): 521 s on 32 vCPUs (Intel Xeon).", "r²SCAN relaxation of the boundary with its guest, in our DFT code (234 atoms): 21 s on one H200.", "r²SCAN single points of the grains' perfect crystals, in our DFT code, 2 runs (2 atoms): 8 to 21 s each on one H200.", "r²SCAN relaxation of the clean boundary, in our DFT code (232 atoms): 12 s on one H200.", "relaxations of the guest in the perfect crystal's holes, on the learned potential PET-MAD (145 atoms): 95 s on 16 vCPUs (Intel Xeon).", "r²SCAN relaxation of the guest in the perfect crystal, in our DFT code, 3 runs (144 to 145 atoms): 184 to 344 s each on 16 vCPUs (AMD EPYC).", "r²SCAN single point of the perfect supercell, in our DFT code (144 atoms): 56 s on 16 vCPUs (AMD EPYC).", "r²SCAN single point of the guest in the perfect crystal, in our DFT code (145 atoms): 90 s on one H200.", "r²SCAN single point of the perfect supercell, in our DFT code (144 atoms): 72 s on one H200.", "PBEsol relaxation of the bulk, in our DFT code (2 atoms): 8 s on 16 vCPUs (AMD EPYC).", "PBEsol single point of the guest in the perfect crystal, in our DFT code (145 atoms): 56 s on one H200.", "PBEsol single point of the perfect supercell, in our DFT code (144 atoms): 40 s on one H200.", "RPBE relaxation of the bulk, in our DFT code (2 atoms): 9 s on 16 vCPUs (AMD EPYC).", "RPBE single point of the guest in the perfect crystal, in our DFT code (145 atoms): 57 s on one H200.", "RPBE single point of the perfect supercell, in our DFT code (144 atoms): 44 s on one H200.", "r²SCAN single point of the bicrystal with its guests, in our DFT code (234 atoms): 187 s on one H200.", "PBEsol single point of the bicrystal with its guests, in our DFT code (234 atoms): 85 s on one H200.", "PBEsol single points of the grains' perfect crystals, in our DFT code (2 atoms): 9 s on one H200.", "RPBE single point of the bicrystal with its guests, in our DFT code (234 atoms): 54 s on one H200.", "RPBE single points of the grains' perfect crystals, in our DFT code (2 atoms): 10 s on one H200.", "r²SCAN single point of the bicrystal, in our DFT code (232 atoms): 176 s on one H200.", "PBEsol single point of the bicrystal, in our DFT code (232 atoms): 81 s on one H200.", "RPBE single point of the bicrystal, in our DFT code (232 atoms): 50 s on one H200.", "r²SCAN transmission in our DFT code, 2 runs (349 to 350 atoms): 325 to 332 s each on one H200.", "PBEsol transmission in our DFT code, 2 runs (349 to 350 atoms): 295 to 302 s each on one H200.", "LAK transmission in our DFT code, 2 runs (349 to 350 atoms): 371 to 375 s each on one H200.", "r²SCAN relaxation of the boundary with its guests taken out again, in our DFT code (232 atoms): 21 s on one H200."]}